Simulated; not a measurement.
{"formula": "Ti2FeNi", "space_group": "P4/mmm", "property": "orbital make-up of the electronic states", "method": {"name": "r²SCAN, with Löwdin's projections of the states", "program": "our DFT code", "known_error": "In our tests on 61 crystals, our DFT code and VASP agreed within 0.05 eV on a centre and 1 point on a share nine times in ten, but another choice of orbitals often changes a share by 10 to 60% of itself, and typically moves a centre by 0.1 eV, or by 0.3 for an early metal's d and 0.7 for a metal's p."}, "notes": ["Our DFT code projects the states on free atoms' orbitals, made orthogonal by Löwdin's method, and our own script averages over energy, so counts and shares are approximate.", "A shell's centre is the mean energy of the middle 80% of its filled states, over all its element's atoms, and its marks are the means around their 10% and 90% points. Its count includes its share of the bonds, so a formally empty shell has one too.", "Energies are from the Fermi level, and states are counted down to −12 eV, or −17 for Ti 3d. A shell may have gaps between its marks, so its centre is a mean and needn't be a level. Weight in a distant band can pull a mark far out, and the centre too.", "Densities of states are of both spins, and are converged to about 5%, except beside narrow peaks and in dips. Those at the Fermi level are averaged over about 0.1 eV, so beside a steep edge they take in its tail.", "The rest of the states lies in shells that aren't named, such as most elements' outer s, or in no orbital, as between the atoms. Most metals' empty p shells aren't projected on, so their neighbours' counts and shares take in part of that weight.", "The remaining notes are on the crystal's structure and ground state.", "r²SCAN puts the magnetic metals Cr, Fe and Co too low in energy beside many of their compounds, so one that has been made can seem unstable, most of all where that element is among its competing phases.", "r²SCAN can give a metal moments that are too large, or that the real one lacks, and can choose the wrong order."], "caution": "The crystal's structure or ground state is in some doubt; see the notes after the results.", "values": {"filled_shells": {"Ti 3d": {"electrons_per_atom": 2.9, "centre_eV": -2.31, "lower_mark_eV": -4.0, "upper_mark_eV": -0.5}, "Fe 3d": {"electrons_per_atom": 6.9, "centre_eV": -2.14, "lower_mark_eV": -3.6, "upper_mark_eV": -0.8}, "Ni 3d": {"electrons_per_atom": 8.8, "centre_eV": -2.54, "lower_mark_eV": -3.6, "upper_mark_eV": -1.2}}, "states_at_the_fermi_level_per_eV_per_atom": 0.92, "mean_states_per_eV_per_atom_in_ranges_from_the_fermi_level": {"−1.5 to 0 eV": 0.84, "−0.3 to 0 eV": 0.75, "0 to 0.3 eV": 1.06, "0 to 1.5 eV": 1.15}, "shares_at_the_fermi_level_percent": {"Ti 3d": 51, "Ni 3d": 20, "Fe 3d": 12, "the rest": 16}, "states_at_the_fermi_level_per_eV_per_atom_of_its_element": {"Ti 3d": 0.94, "Fe 3d": 0.45, "Ni 3d": 0.73}}, "structure": {"cell": {"a": 3.006, "c": 5.897}, "sites": [["Ti", "2g", 0, 0, 0.2451], ["Fe", "1c", 0.5, 0.5, 0], ["Ni", "1d", 0.5, 0.5, 0.5]], "relaxed_in": "r²SCAN", "starting_structure": "a calculated one from the Alexandria database"}, "ground_state": {"method": "r²SCAN", "program": "our DFT code", "energy_above_hull_meV_per_atom": 21, "magnetic_order": "ferromagnetic", "kind_of_order_is_decided_in_this_method": false}, "notes_on_the_results": {"notes": ["Within 1.5 eV of the Fermi level the density of states, per eV and atom and averaged over about 0.1 eV, is highest (1.38) at +1.35 eV. Within 1.5 eV of the Fermi level it is lowest (0.63) at −0.35 eV.", "The remaining notes are on the crystal's structure and ground state.", "The magnetic order is undecided, since the lowest states are too close to rank with confidence."]}, "run_times": {"this_property": ["Our DFT code, r²SCAN single point with density of states (4 atoms, 864 k-points, 5,324-point k-mesh for the density of states, spin-polarised): 57 s on 4 vCPUs (AMD EPYC).", "Our DFT code, r²SCAN single point with density of states (4 atoms, 2,916 k-points, 5,324-point k-mesh for the density of states, spin-polarised): 29 s on 16 vCPUs (AMD EPYC).", "Together these used 12 vCPU-minutes."]}}